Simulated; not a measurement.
{"material": "amorphous SiO₂/largely crystalline HfO₂ with an oxide layer of 75% Ce and 25% Sr", "family": "dipole layers between amorphous silica and largely crystalline hafnia", "design": {"dopant": "Sr", "codopant": "Ce", "share": 75}, "added_cations_1e14_per_cm2": {"Ce": 5.44, "Sr": 1.81}, "method": "Learned potentials made this structure. NEP89 quenched the two films, and PET-MAD relaxed them, and then, with every mass set to 25 u, melted the middle of the stack at 5000 K, held it at 3200 K for 4.5 ps, cooled it to 1400 K in 9 ps and then to 100 K, and relaxed it. r²SCAN at 500 eV (PAW, Γ point, dipole correction) then relaxed it for up to 12 steps, towards 0.12 eV/Å. Atoms tagged 0 stayed where the potentials put them, and those tagged 2 moved as one body. The undoped stacks' and crystalline oxides' values were calculated beforehand in the DFT code, with the same PAW files. A threshold shift is the vacuum step of a blank, which is the same stack with a layer of HfO₂, less this stack's.", "check_against_measurements": "This method missed its check: for six elements, differences between mean shifts were 0.32 V off, where 0.25 was allowed and predicting no change gives 0.44. That supports a large change's direction, and not its size. The other quantities are unchecked. No measured shift was compared for Ce. Measured with Sr alone, in other stacks: the most negative of five caps of unknown dose (Kirsch et al., Applied Physics Letters, 2008), whose shifts were 0.25 to 0.6 V in size (Sivasubramani et al., VLSI Symposium 2007).", "limits": "There is no silicon channel, gate metal or fixed charge, and the layer was put at the interface by hand. The potentials have no explicit long-range electrostatics. PET-MAD's energies favour large dipoles more than r²SCAN's do, so it probably exaggerates differences between layers. The slab's free faces can set its gap. The melt's height is fixed by an assumed volume for each oxide, which the added thickness mostly repeats.", "note": "This is one small glass. Its step scatters from glass to glass by 0.6 to 1.2 V, depending on the layer, so only the mean of many is a prediction. A state's shares are as the DFT code divides it among the atoms, and another division would give other shares.", "zero_of_the_shifts": "The blank only adds HfO₂ to HfO₂, which should shift nothing, yet its vacuum step lies 0.26 ± 0.05 V from that of the stack with no layer, for an unknown cause. So the zero of these shifts is unsure by about that much, and those from the blank were mostly more negative than the measured ones.", "threshold_shift_of_all_cells_V": {"mean": -0.599, "standard_error": 0.063, "cells": 122, "mean_from_the_stack_with_no_layer": -0.347}, "r2SCAN": {"vacuum_step_hafnia_less_silica_eV": 0.357, "slab_gap_eV": 1.193, "highest_filled_state_shares": {"O": 0.94, "Si": 0.0, "Hf": 0.06, "Sr": 0.0, "Ce": 0.0}, "lowest_empty_state_shares": {"O": 0.05, "Si": 0.0, "Hf": 0.0, "Sr": 0.0, "Ce": 0.94}, "threshold_shift_V": -0.811, "largest_force_left_eV_per_angstrom": 0.085, "dopants": {"Ce": {"effective_coordination_number": 4.94, "oxygen_bond_angstrom": 2.236, "share_of_its_oxygens_on_Si": 0.48, "share_of_its_oxygens_on_Hf": 0.48}, "Sr": {"effective_coordination_number": 6.35, "oxygen_bond_angstrom": 2.583, "share_of_its_oxygens_on_Si": 0.73, "share_of_its_oxygens_on_Hf": 0.47}}, "Si_O_Si_bridges": 38, "oxygens_on_one_Si": 19, "O_O_bonds": 0}, "structure_from_the_learned_potentials": {"cell_angstrom": [10.5, 10.5, 30.0], "elements": "O O Si Si Si O O O Si O O Si O O Si O Si O Si Si O O O O O Si O Si O O O O Si O Si Si O O Si O O O O Si O O O O O O Si O O Si O O O O O O Si O Si O Si Si O O O Si Si O O O O O O O Hf O O Hf O Hf O Hf Hf O Hf O Hf Hf O O Hf O O O Hf O O O O O O Hf O O Hf O O Hf O O Hf O Hf O Hf O Hf Hf Hf O Hf O Hf O O O Hf O O O O O O O O O Hf O O Hf O O O O O O Sr Ce Ce Ce Ce O O Ce Ce O O O O O O Sr", "tags": "1110001110011001101110100001111000000010001001111010111100111110101110002211112111212211122112112221222112211121111121111221221112121211221111121111111111111111111111", "positions_angstrom": [[3.802, 1.142, 10.238], [1.406, 1.004, 18.352], [0.832, 6.715, 11.264], [5.177, 0.056, 7.059], [10.236, 8.836, 7.445], [8.065, 0.122, 8.758], [0.646, 7.393, 16.698], [1.49, 10.4, 10.51], [6.695, 1.103, 12.556], [1.141, 4.42, 7.839], [4.697, 5.555, 5.878], [4.885, 3.329, 12.27], [8.416, 5.401, 13.884], [2.021, 5.082, 5.474], [1.091, 3.98, 6.272], [0.321, 8.29, 11.386], [4.053, 7.247, 16.025], [6.965, 6.523, 7.022], [7.825, 10.142, 10.227], [4.936, 4.979, 9.718], [1.143, 6.301, 9.71], [5.476, 10.496, 8.622], [8.142, 6.631, 9.455], [4.266, 1.364, 6.66], [8.49, 2.088, 7.029], [3.159, 6.142, 6.004], [2.283, 10.496, 5.688], [5.021, 0.067, 10.217], [3.305, 3.37, 12.445], [1.516, 2.376, 10.598], [7.07, 8.74, 10.225], [9.384, 10.019, 6.649], [2.674, 8.983, 6.202], [4.204, 9.258, 6.78], [2.622, 1.268, 6.672], [8.585, 3.684, 6.686], [8.774, 4.814, 7.866], [2.877, 6.382, 7.591], [2.22, 1.21, 9.805], [6.706, 0.15, 6.453], [2.934, 7.616, 5.32], [1.292, 8.655, 7.034], [10.238, 3.087, 19.004], [8.154, 0.487, 7.18], [1.854, 2.555, 6.094], [9.189, 10.304, 11.065], [3.314, 4.912, 9.579], [6.65, 0.696, 10.834], [5.601, 6.406, 10.239], [9.471, 7.399, 7.252], [0.222, 3.607, 15.119], [7.084, 4.106, 6.095], [7.556, 6.965, 12.016], [0.432, 2.162, 17.786], [9.22, 3.116, 15.043], [3.047, 7.714, 14.773], [10.009, 3.853, 5.839], [5.543, 4.683, 8.242], [0.652, 5.902, 19.128], [1.992, 6.722, 12.341], [7.032, 7.144, 10.503], [9.504, 5.231, 17.375], [0.082, 9.61, 10.522], [2.164, 1.002, 8.232], [8.902, 6.521, 12.844], [2.068, 5.464, 8.655], [1.177, 3.01, 13.982], [0.574, 5.198, 15.188], [7.72, 2.205, 13.047], [8.352, 6.4, 7.884], [6.032, 5.204, 6.768], [10.206, 9.215, 9.026], [9.367, 3.28, 23.035], [1.861, 10.141, 22.416], [9.474, 1.427, 20.885], [7.99, 6.859, 19.287], [4.868, 2.958, 20.082], [2.821, 10.039, 13.294], [3.304, 8.541, 22.865], [4.202, 0.206, 20.472], [7.429, 4.756, 20.903], [7.655, 9.088, 18.933], [9.946, 8.624, 24.68], [5.844, 3.676, 21.668], [1.892, 1.546, 24.341], [3.073, 1.504, 22.678], [0.237, 9.222, 17.508], [5.027, 5.647, 21.818], [5.515, 0.921, 16.664], [4.121, 3.323, 22.831], [8.678, 1.362, 22.83], [0.39, 10.314, 20.69], [0.034, 8.403, 20.903], [6.802, 4.697, 23.576], [6.022, 10.273, 21.641], [5.198, 1.729, 12.541], [9.758, 6.974, 22.794], [7.204, 7.687, 24.606], [5.929, 6.561, 23.655], [3.212, 8.036, 20.857], [9.872, 10.116, 22.54], [1.496, 3.496, 22.542], [1.973, 8.592, 24.495], [7.008, 0.461, 19.915], [6.773, 1.942, 22.15], [0.618, 6.867, 24.255], [1.715, 6.756, 22.556], [2.052, 1.772, 20.824], [6.3, 6.844, 20.567], [2.29, 3.56, 18.766], [1.884, 4.972, 24.564], [3.485, 1.82, 19.146], [0.932, 3.119, 16.554], [3.764, 5.617, 16.236], [8.401, 1.579, 19.017], [9.529, 10.05, 19.124], [8.712, 5.184, 22.796], [2.457, 5.201, 20.88], [1.182, 3.723, 20.489], [0.542, 9.943, 15.72], [1.416, 7.12, 20.544], [3.015, 5.117, 22.856], [0.504, 3.329, 24.236], [9.988, 4.862, 21.057], [8.374, 8.484, 23.201], [9.888, 1.364, 24.523], [3.775, 9.065, 19.064], [0.328, 0.198, 13.183], [10.0, 5.932, 11.796], [7.371, 10.277, 23.199], [7.3, 3.769, 14.503], [9.908, 5.155, 24.576], [7.036, 5.11, 16.087], [5.388, 8.332, 22.418], [7.45, 6.796, 22.283], [5.69, 8.43, 19.298], [3.934, 6.708, 23.916], [4.3, 10.465, 23.103], [5.476, 5.698, 19.04], [7.508, 8.835, 21.018], [8.871, 5.002, 19.349], [7.634, 3.408, 18.674], [1.632, 8.953, 19.075], [0.68, 10.214, 24.129], [5.366, 3.83, 10.781], [4.466, 2.53, 17.417], [3.583, 7.856, 17.447], [8.806, 8.499, 17.202], [4.049, 0.172, 17.933], [6.875, 10.206, 13.302], [2.826, 5.178, 13.873], [1.156, 8.798, 13.965], [5.664, 4.322, 17.629], [1.543, 5.45, 17.294], [8.891, 6.573, 15.995], [5.615, 4.212, 13.407], [9.505, 7.656, 13.872], [4.837, 9.11, 13.648], [1.917, 1.513, 12.663], [4.756, 9.425, 11.272], [9.577, 1.386, 17.296], [5.46, 7.708, 15.363], [4.79, 0.012, 15.111], [7.168, 0.15, 17.5], [6.559, 2.393, 15.765], [8.875, 0.635, 14.956]]}, "structure_after_r2SCAN": {"cell_angstrom": [10.5, 10.5, 30.0], "elements": "O O Si Si Si O O O Si O O Si O O Si O Si O Si Si O O O O O Si O Si O O O O Si O Si Si O O Si O O O O Si O O O O O O Si O O Si O O O O O O Si O Si O Si Si O O O Si Si O O O O O O O Hf O O Hf O Hf O Hf Hf O Hf O Hf Hf O O Hf O O O Hf O O O O O O Hf O O Hf O O Hf O O Hf O Hf O Hf O Hf Hf Hf O Hf O Hf O O O Hf O O O O O O O O O Hf O O Hf O O O O O O Sr Ce Ce Ce Ce O O Ce Ce O O O O O O Sr", "tags": "1110001110011001101110100001111000000010001001111010111100111110101110002211112111212211122112112221222112211121111121111221221112121211221111121111111111111111111111", "positions_angstrom": [[3.786, 1.171, 10.219], [1.285, 1.074, 18.396], [0.824, 6.715, 11.265], [5.177, 0.056, 7.059], [10.236, 8.836, 7.445], [8.065, 0.122, 8.758], [0.462, 7.398, 16.792], [1.454, 10.429, 10.523], [6.623, 1.131, 12.563], [1.141, 4.42, 7.839], [4.697, 5.555, 5.878], [4.804, 3.343, 12.278], [8.34, 5.401, 13.876], [2.021, 5.082, 5.474], [1.091, 3.98, 6.272], [0.317, 8.298, 11.392], [3.851, 7.301, 16.065], [6.965, 6.523, 7.022], [7.791, 10.151, 10.227], [4.928, 4.978, 9.717], [1.133, 6.305, 9.704], [5.476, 10.496, 8.622], [8.137, 6.65, 9.449], [4.266, 1.364, 6.66], [8.49, 2.088, 7.029], [3.159, 6.142, 6.004], [2.283, 10.496, 5.688], [4.992, 0.083, 10.209], [3.222, 3.385, 12.456], [1.487, 2.406, 10.565], [7.029, 8.751, 10.221], [9.384, 10.019, 6.649], [2.674, 8.983, 6.202], [4.204, 9.258, 6.78], [2.622, 1.268, 6.672], [8.585, 3.684, 6.686], [8.774, 4.814, 7.866], [2.877, 6.382, 7.591], [2.203, 1.225, 9.806], [6.706, 0.15, 6.453], [2.934, 7.616, 5.32], [1.292, 8.655, 7.034], [10.104, 3.131, 19.029], [8.154, 0.487, 7.18], [1.854, 2.555, 6.094], [9.16, 10.289, 11.062], [3.309, 4.908, 9.568], [6.611, 0.699, 10.837], [5.592, 6.407, 10.226], [9.471, 7.399, 7.252], [0.105, 3.637, 15.156], [7.084, 4.106, 6.095], [7.546, 6.975, 11.998], [0.271, 2.186, 17.825], [9.109, 3.132, 15.074], [2.834, 7.765, 14.826], [10.009, 3.853, 5.839], [5.543, 4.683, 8.242], [0.457, 5.948, 19.191], [1.996, 6.701, 12.323], [7.018, 7.153, 10.491], [9.346, 5.238, 17.426], [0.06, 9.613, 10.523], [2.164, 1.002, 8.232], [8.866, 6.512, 12.851], [2.068, 5.464, 8.655], [1.079, 3.088, 14.008], [0.436, 5.232, 15.256], [7.647, 2.24, 13.031], [8.352, 6.4, 7.884], [6.032, 5.204, 6.768], [10.206, 9.215, 9.026], [9.189, 3.344, 23.082], [1.684, 10.205, 22.463], [9.313, 1.487, 20.924], [7.787, 6.891, 19.298], [4.721, 3.058, 20.101], [2.704, 10.071, 13.282], [3.126, 8.605, 22.912], [4.014, 0.289, 20.507], [7.225, 4.825, 20.922], [7.471, 9.134, 18.974], [9.768, 8.689, 24.727], [5.668, 3.739, 21.741], [1.714, 1.61, 24.388], [2.895, 1.569, 22.725], [0.054, 9.229, 17.555], [4.841, 5.715, 21.87], [5.372, 0.979, 16.69], [3.943, 3.387, 22.878], [8.501, 1.426, 22.878], [0.215, 10.362, 20.752], [-0.131, 8.455, 20.96], [6.625, 4.761, 23.623], [5.849, 10.338, 21.699], [5.125, 1.744, 12.526], [9.58, 7.039, 22.841], [7.027, 7.752, 24.653], [5.751, 6.625, 23.702], [3.037, 8.117, 20.903], [9.694, 10.18, 22.587], [1.319, 3.561, 22.589], [1.795, 8.657, 24.542], [6.84, 0.513, 19.953], [6.591, 2.001, 22.185], [0.44, 6.931, 24.302], [1.538, 6.821, 22.603], [1.913, 1.876, 20.85], [6.108, 6.915, 20.632], [2.154, 3.674, 18.78], [1.707, 5.036, 24.611], [3.346, 1.892, 19.181], [0.797, 3.121, 16.582], [3.569, 5.674, 16.297], [8.24, 1.618, 19.073], [9.36, 10.079, 19.17], [8.534, 5.249, 22.843], [2.276, 5.267, 20.916], [1.008, 3.791, 20.543], [0.352, 9.926, 15.746], [1.253, 7.183, 20.594], [2.838, 5.182, 22.903], [0.326, 3.393, 24.283], [9.798, 4.893, 21.105], [8.197, 8.548, 23.248], [9.71, 1.428, 24.57], [3.604, 9.146, 19.117], [0.23, 0.282, 13.211], [9.985, 5.94, 11.811], [7.194, 10.342, 23.246], [7.188, 3.799, 14.538], [9.73, 5.219, 24.623], [6.923, 5.137, 16.094], [5.211, 8.397, 22.465], [7.27, 6.861, 22.325], [5.503, 8.502, 19.346], [3.756, 6.772, 23.963], [4.122, 10.529, 23.15], [5.215, 5.824, 19.083], [7.323, 8.886, 21.051], [8.691, 5.058, 19.408], [7.47, 3.448, 18.712], [1.461, 8.986, 19.101], [0.502, 10.278, 24.176], [5.323, 3.838, 10.799], [4.37, 2.615, 17.44], [3.43, 7.944, 17.479], [8.63, 8.519, 17.221], [3.918, 0.251, 17.974], [6.759, 10.239, 13.328], [2.715, 5.176, 13.925], [1.021, 8.853, 13.983], [5.522, 4.41, 17.746], [1.393, 5.427, 17.393], [8.77, 6.581, 16.037], [5.507, 4.228, 13.433], [9.443, 7.662, 13.871], [4.696, 9.16, 13.661], [1.796, 1.581, 12.668], [4.692, 9.446, 11.257], [9.428, 1.4, 17.341], [5.257, 7.72, 15.364], [4.654, 0.066, 15.13], [7.006, 0.188, 17.532], [6.471, 2.355, 15.72], [8.682, 0.671, 15.046]]}, "run_times": ["melt and quench of 2 cells with the learned potential PET-MAD, 64 runs (166 atoms): 2,033 to 5,588 s each on 4 vCPUs (AMD EPYC, Intel Xeon).", "r²SCAN relaxation, 128 runs (166 atoms): 487 to 14,001 s each on 16 vCPUs (AMD EPYC, Intel Xeon).", "HSE06 single point, 4 runs (166 atoms): 531 to 1,068 s each on 16 vCPUs (AMD EPYC, Intel Xeon)."]}